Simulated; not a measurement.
{"formula": "Na2SbF5", "space_group": "P2_12_12_1", "property": "electronic permittivity and Born charges", "method": {"name": "HSE06 perturbation theory, with the ions held, on the structure from r²SCAN", "program": "dft", "known_error": "In our tests of HSE06 on 19 crystals without moments, the electronic permittivity was typically 2% from the measured one, and at worst 35% too low."}, "notes": ["The indices and the reflectance, at normal incidence, hold well below the gap and above the vibrations, and the polarisability is by Clausius and Mossotti's relation. A single permittivity is a mean over directions, and the single index and the reflectance follow from the mean electronic permittivity. The principal indices are listed lowest first, and the birefringence is their spread.", "Tensors have x along a and y in the plane of a and b, and a Born tensor is that of the atom at its site's listed position, with a row for each direction of the field. An element's sites are numbered in the structure's order.", "The structure's stability wasn't tested in HSE06.", "The values leave out spin–orbit coupling.", "The remaining notes are on the crystal's structure and ground state.", "The gap of a halide in r²SCAN is typically 25 to 35% too narrow, by our tests."], "caution": "The crystal's structure or ground state is in some doubt; see the notes after the results.", "structure": {"cell": {"a": 5.414, "b": 8.092, "c": 11.098}, "sites": [["Na", "4a", 0.0027, 0.1103, 0.2385], ["Na", "4a", 0.0799, 0.6447, 0.9352], ["Sb", "4a", 0.0128, 0.0766, 0.8797], ["F", "4a", 0.1135, -0.0015, 0.7091], ["F", "4a", 0.1384, 0.5554, 0.4475], ["F", "4a", 0.1811, 0.36, 0.2058], ["F", "4a", 0.1735, 0.3627, 0.627], ["F", "4a", 0.2185, 0.1022, 0.4259]], "relaxed_in": "r²SCAN", "starting_structure": "a calculated one from the Materials Project"}, "values": {"electronic_permittivity": 2.12, "refractive_index": 1.46, "principal_refractive_indices": [1.435, 1.462, 1.472], "birefringence": 0.037, "reflectance_below_the_gap": 0.035, "electronic_polarisability_Å3_per_formula_unit": 7.9, "electronic_permittivity_tensor": [[2.14, 0, 0], [0, 2.06, 0], [0, 0, 2.17]], "born_charges_e": [{"site": "Na1", "mean": 1.11, "tensor": [[1.22, 0.08, 0.03], [0.01, 1.02, -0.11], [0.07, -0.14, 1.09]]}, {"site": "Na2", "mean": 1.1, "tensor": [[1.01, -0.08, -0.01], [-0.02, 1.13, -0.08], [0.08, -0.06, 1.15]]}, {"site": "Sb", "mean": 3.31, "tensor": [[3.3, -0.35, -0.09], [-0.45, 2.93, 0.05], [-0.01, 0.03, 3.71]]}, {"site": "F1", "mean": -1.12, "tensor": [[-0.73, 0.14, 0.3], [0.1, -0.88, -0.38], [0.22, -0.51, -1.75]]}, {"site": "F2", "mean": -1.14, "tensor": [[-0.88, 0.13, 0.54], [0.03, -0.72, 0], [0.55, -0.19, -1.81]]}, {"site": "F3", "mean": -1.13, "tensor": [[-1.71, -0.12, 0.51], [-0.31, -0.78, 0.18], [0.47, 0.07, -0.9]]}, {"site": "F4", "mean": -1.02, "tensor": [[-0.95, 0.39, 0], [0.34, -1.36, 0.05], [-0.04, 0.08, -0.73]]}, {"site": "F5", "mean": -1.12, "tensor": [[-1.26, 0.65, 0.22], [0.5, -1.34, -0.2], [0.23, -0.26, -0.76]]}]}, "measured": ["Measured: refractive index 1.476 (at 589 nm, greatest principal value).", "Measured: refractive index 1.435 (at 589 nm, least principal value)."], "ground_state": {"method": "r²SCAN", "program": "dft", "energy_above_hull_meV_per_atom": 0, "magnetic_order": "none"}, "notes_on_the_results": {"notes": ["The remaining notes are on the crystal's structure and ground state.", "Learned potentials relaxed some other structures of this formula and put them higher, and DFT didn't calculate them, so one may still be lower."]}, "run_times": {"this_property": ["HSE06 single point (32 atoms, 8 k-points): 22 s on 16 vCPUs (AMD EPYC).", "HSE06 DFPT permittivity and Born charges with their ground state (32 atoms, 8 k-points, further k-points of its own for the field's response): 3.3 min on 16 vCPUs (Intel Xeon).", "Together these used 59 vCPU-minutes."]}}